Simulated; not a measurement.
{"formula": "Li6Ag5Zn", "space_group": "C2/m", "property": "optical response and colour of a metal", "method": {"name": "r²SCAN", "program": "dft", "known_error": "In our tests on 21 metals, its reflectance near 633 nm missed the measured one by 4 percentage points in the median, but by 19 to 28 in copper, TiN and AuAl₂, and in an earlier test by 38 in VN."}, "notes": ["The spectrum is that of independent particles, without local fields or spin–orbit coupling. The free electrons' damping isn't calculated, but taken as 0.1 eV. The transitions between bands are smeared by 0.1 eV, and their lifetimes, which would smooth peaks and dips, are left out.", "A reflectance is a flat surface's at normal incidence, and the colour is that of its mirror reflection in daylight. They and ε are means over polarisations. The film is free-standing and has that mean ε, and the sunlight is AM1.5G. The sphere is far smaller than the wavelength, and a value for a range is a mean over photon energy.", "r²SCAN puts the filled d bands of Ag too high, so any transitions from them begin too low, in a true metal by some tenths of an eV.", "The lowest plasmon is taken as the first energy at which ε₁ rises through zero with an ε₂ under 2, or under 5 if that zero is sharp. The strongest peak of energy loss can lie far higher."], "structure": {"cell": {"a": 13.755, "b": 6.037, "c": 4.544, "beta": 101.57}, "sites": [["Li", "4g", 0, 0.2496, 0], ["Li", "8j", 0.1664, 0.2497, 0.6836], ["Ag", "2c", 0, 0, 0.5], ["Ag", "4i", 0.1679, 0, 0.1832], ["Ag", "4i", 0.3353, 0, 0.8142], ["Zn", "2d", 0, 0.5, 0.5]], "relaxed_in": "r²SCAN", "starting_structure": "a calculated one from the Alexandria database"}, "values": {"unscreened_plasma_energy_of_free_electrons_eV": 6.93, "least_unscreened_plasma_energy_over_polarisations_eV": 6.5, "polarisation_of_plasmon_and_onset": "in the direction in which the crystal conducts best", "lowest_plasmon_eV": 7.58, "interband_onset_eV": null, "reflectance_percent": {"450 nm": 82, "550 nm": 83, "633 nm": 86, "650 nm": 87}, "permittivity_at_633_nm": {"ε1": -19, "ε2": 6.7}, "interband_ε2": {"0.5 eV": 67, "0.75 eV": 41, "1 eV": 33, "1.25 eV": 17, "1.5 eV": 12, "2 eV": 5.9, "3 eV": 2.5, "5 eV": 2.2}, "plasmonic_quality_−ε1/ε2_at_633_nm": 2.8, "colour_CIELAB": {"L*": 93, "a*": 1, "b*": 2, "C*": 2}, "sunlight_absorbed_by_an_opaque_piece_percent": 14, "daylight_through_a_10_nm_film_percent": 38, "width_of_hyperbolic_range_eV": 0.0, "absorption_of_a_small_sphere_in_water_um2_per_um3": {"400 to 700 nm": 15, "700 to 1350 nm": 1.8}, "mean_interband_ε2_from_800_to_2500_nm": 31}, "ground_state": {"method": "r²SCAN", "program": "dft", "energy_above_hull_meV_per_atom": 23, "magnetic_order": "none"}, "notes_on_the_results": {"notes": ["The free electrons' plasma energy is 6.93 eV (7.4 at 36° from c, 6.8 along b and 6.5 at 48° from a). The plasmon is given for light polarised in the direction in which the crystal conducts best. With the transitions between bands, the lowest plasmon lies at 7.58 eV, where that polarisation's ε₁ rises through zero and ε₂, with the free electrons' part, is 1.4.", "Up to 8 eV, the mean ε₂ of the transitions between bands has a local peak of 2.2 at 5.0 eV. For light polarised in the direction in which the crystal conducts best, the ε₂ of the transitions between bands is already over 1 at 0.3 eV, the lowest energy that is looked at, so no onset is given. A clear window, in which it stays under 1 just above the plasmon, is looked for only where the plasmon lies under 5 eV.", "At 633 nm, by axis, ε is −21 + 5.2i along b, −20 + 5.5i at 24° from a and −16 + 9.4i at 35° from c. Depending on the polarisation, the reflectance runs from 80 to 90%, a contrast of 11 points by the unrounded values.", "Between 0.5 and 5 eV, a small sphere of it in water absorbs with its most prominent peak at 3.80 eV, where its cross-section for each volume is 309 μm² per μm³ and ε is −3.4 + 1.2i for the polarisation that absorbs most. The sphere's plasmon needs ε₁ near −3.5 and a small ε₂.", "From 7.53 eV to 8 eV, the highest that is looked at, ε₁ is negative for one polarisation and positive for another, and that is the widest of several such stretches. But to count as hyperbolic it has to be larger in size than ε₂ in both, and no such range is 0.05 eV wide. Within that stretch it comes nearest at 7.99 eV, where ε is −0.09 + 1.4i at 36° from c and 0.08 + 1.3i along b."]}, "run_times": {"this_property": ["r²SCAN single point with independent-particle optics (12 atoms, 360 k-points, 180-point k-mesh for the optics, 122 bands, k·p interpolation between the k-points): 95 s on 16 vCPUs (Intel Xeon)."]}}